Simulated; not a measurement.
{"formula": "Pu3TeCl7", "space_group": "P3m1", "property": "Bader charges", "method": {"name": "r²SCAN+rVV10, with Bader's analysis of the density", "program": "our DFT code", "known_error": "In our tests on over 100 crystals, our DFT code's and VASP's mean charges of an element differed by 0.01 e in the median, and by about 0.3 e at most, in perchlorates, where our DFT code's match a calculation with all the electrons."}, "notes": ["A Bader charge is not an oxidation state: in a salt it's usually smaller, and in an alloy it also counts how the atoms share the space.", "Our own script averages the atoms' charges, and gives any maximum of the density on a bond between two like atoms of a non-metal or metalloid to those atoms.", "The values leave out spin–orbit coupling.", "The remaining notes are on the crystal's structure and ground state.", "A partly filled 5f shell has several states in r²SCAN, and a calculation can end in one that is up to 0.1 eV per atom above the lowest, with another gap and another ranking of the magnetic orders.", "r²SCAN puts the filled 5f levels of plutonium too high and the empty ones too low, so the real gap may be much wider than r²SCAN's, as it was by 1.5 to 2 eV in our tests of three dioxides.", "With spin–orbit coupling a gap in r²SCAN+rVV10 is usually too narrow, so it needn't be nearer the real one than the gap without.", "r²SCAN+rVV10 can choose the wrong magnetic order, or give one to a crystal that really has none."], "caution": "The crystal's structure or ground state is in some doubt; see the notes after the results.", "structure": {"cell": {"a": 8.429, "c": 6.17}, "sites": [["Pu", "3d", 0.1654, 0.8346, 0], ["Te", "1a", 0, 0, 0.3005], ["Cl", "1b", "1/3", "2/3", 0.757], ["Cl", "3d", 0.4829, 0.5171, 0.2297], ["Cl", "3d", 0.8397, 0.1603, 0.7846]], "relaxed_in": "r²SCAN+rVV10", "starting_structure": "a calculated one from the Alexandria database"}, "values": {"mean_charges_e": {"Pu": 1.93, "Te": -0.95, "Cl": -0.69}, "mean_basin_volumes_Å3": {"Pu": 21.3, "Te": 49.1, "Cl": 34.7}}, "ground_state": {"method": "r²SCAN+rVV10", "program": "our DFT code", "energy_above_hull_meV_per_atom": 133, "magnetic_order": "ferromagnetic", "kind_of_order_is_decided_in_this_method": false}, "notes_on_the_results": {"notes": ["The basins leave out 6% of the cell, where the density is under 0.001 electrons per bohr³.", "The remaining notes are on the crystal's structure and ground state.", "The ground state's moments on plutonium are the spins alone, without the orbital moments that spin–orbit coupling brings. The real moments on plutonium, and their order, may be quite different, or they may vanish.", "The magnetic order is undecided, since the lowest states are too close to rank with confidence."]}, "run_times": {"this_property": ["Our DFT code, r²SCAN+rVV10 single point with Bader charges (11 atoms, 150 k-points, spin-polarised): 59 s on 16 vCPUs (AMD EPYC)."]}}